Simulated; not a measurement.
{"formula": "RbAuF6", "space_group": "R-3", "property": "lattice thermal conductivity", "of": {"temperature_K": 600}, "method": {"name": "the phonons' Boltzmann equation with three-phonon, four-phonon and isotope scattering, and wave-like tunnelling between branches, on forces from r²SCAN", "program": "The DFT code, phono3py 4.13 and FourPhonon 1.3, with our own scripts for the force constants", "known_error": "In our tests near 300 K, some in PBEsol, crystals that were too anharmonic for this method or had imaginary modes came out at 0.3 to 4 times the measured value."}, "notes": ["The crystal is taken as perfectly ordered, and any mixing of its elements on one kind of site, as in a solid solution, would usually lower the conductivity, and greatly if their masses differ widely.", "Wavevectors q are in the reciprocal axes of the conventional cell.", "The values leave out spin–orbit coupling.", "The remaining notes are on the crystal's structure and ground state.", "In our tests on compounds of Rh, Ir, Pd, Pt or Au with oxygen or a halogen, the gap in r²SCAN was typically 30 to 50% narrower than HSE06's, which may itself be too wide."], "caution": "Some of these results are doubtful; see the notes after them.", "structure": {"cell": {"a": 7.623, "c": 7.556}, "sites": [["Rb", "3a", 0, 0, 0], ["Au", "3b", 0, 0, 0.5], ["F", "18f", 0.0558, 0.2234, 0.6505]], "relaxed_in": "r²SCAN", "starting_structure": "a calculated one from the Materials Cloud three-dimensional crystals database, as copied in the data set Massive Atomic Diversity"}, "values": {"conductivity_W_per_m_K": null}, "ground_state": {"method": "r²SCAN", "program": "dft", "energy_above_hull_meV_per_atom": 0, "magnetic_order": "none"}, "notes_on_the_results": {"notes": ["The conductivity isn't settled, since at 600 K the calculated widths of its phonons are on average 25.1% of their frequencies, counting none as over 100%, and we trust this perturbation theory only up to 8%. Without four-phonon scattering, whose calculated rates are unsure once they are so high, the mean width would be 3.3%. The fitted force constants give no imaginary phonon.", "The solution itself came to 0.62 W/(m K), as a mean over directions. That and the figures below may be far off, and count as no values. In our tests, crystals that were too anharmonic mostly came out at 0.4 to 0.9 times their measured conductivities, but CuI at 4 times. The force constants were fitted to the forces in 170 randomly displaced supercells, with Born charges found by perturbation theory with r²SCAN.", "By direction, the solution came to 0.57 W/(m K) in the plane of a and b, and 0.73 along c.", "The heat capacity is 2.48 MJ/(m³ K). In displacements as large as classical thermal motion's, the cubic forces are 24% of the harmonic ones. The strongest bonds set that figure, which says little of a loosely held atom. Over all the modes, most of which carry little heat, the phonons' widths are on average 25.1% of their frequencies, and would be 3.3% without four-phonon scattering. Four-phonon collisions make 41% of the scattering of those that carry the heat.", "Half of the heat is carried by phonons below 31 cm⁻¹, and nine tenths below 64, in a spectrum that reaches 654 and whose widest gap runs from 288 to 588. Half is carried by free paths of over 2.0 nm, in modes that hold 1.7% of the heat capacity. Half is carried by phonons that are faster than 1.4 km/s, and half by those that live longer than 1.2 ps. These medians follow whichever modes still carry the heat, so more scattering can raise them.", "By frequency, in steps of 25 cm⁻¹ from zero, the shares of the heat are 37, 48, 7, 2, 0, 0, 0, 0 and 2%, with 4% above 225. By branch, counted from the lowest at each wavevector, the first 6 carry 40, 25, 23, 3, 1 and 1%, and the other 18 together 8%.", "These are the 8 modes with the largest shares of the heat on this mesh of 1,029 wavevectors, each with its number of equivalent wavevectors, its frequency, speed and lifetime, and their joint share: branch 3 at q = (1/7, 0, 0), ×6, 19 cm⁻¹, 2.5 km/s, 2.5 ps, 2.9%; branch 1 at q = (1/7, 0, 0), ×6, 6 cm⁻¹, 0.88 km/s, 17 ps, 2.5%; branch 3 at q = (1/7, 0, 1/7), ×6, 22 cm⁻¹, 2.2 km/s, 3.0 ps, 2.2%; branch 2 at q = (1/7, 0, 0), ×6, 11 cm⁻¹, 1.5 km/s, 4.9 ps, 2.1%; branch 3 at q = (0, 1/7, 1/7), ×6, 21 cm⁻¹, 2.2 km/s, 2.5 ps, 1.7%; branch 3 at q = (0, 0, 1/7), ×2, 18 cm⁻¹, 2.7 km/s, 3.2 ps, 1.3%; branch 1 at q = (0, 2/7, 1/7), ×6, 21 cm⁻¹, 2.0 km/s, 2.7 ps, 1.2%; branch 2 at q = (1/7, 0, 1/7), ×6, 17 cm⁻¹, 1.8 km/s, 2.5 ps, 1.2%. The modes nearest Γ also stand for the longer waves that the mesh misses, so their shares, and those of the lowest frequencies, depend on the mesh. The four-phonon rates are sampled at random, so the lifetime and share of a mode that is scattered mostly that way can be far off.", "It would be 54% higher without four-phonon scattering, the same with one isotope of each element, and the same by relaxation times. Tunnelling between modes gives 69% of it, or 0.43 W/(m K), which is left out of the shares of the heat above. Our own correction for the longest sound waves, which phono3py's mesh samples poorly, gives 3% of the conductivity. In grains of 100 nm, whose walls scatter every phonon, it is 0.62 W/(m K), or 100% as much. That includes 0.43 W/(m K) of tunnelling, which was calculated again with the walls' scattering added to the modes' widths. Of the heat in those grains, tunnelling aside, half is carried below 32 cm⁻¹ and nine tenths below 65, and the lowest three branches carry 87%. With tunnelling, the conductivity within such a grain is 0.57 W/(m K) along a, 0.57 along b and 0.72 along c. Tunnelling isn't calculated again for the mean values without four-phonon scattering and with one isotope of each element, but is held at 0.43 W/(m K).", "By the fitted force constants, the lowest optical mode at Γ is 74 cm⁻¹, moving the atoms mostly perpendicular to c, with 78% of its kinetic energy on Rb and 14% on Au; and the lowest mode of the waves that double the cell, at q = (0, 1/2, 1), is 26 cm⁻¹, moving the atoms mostly along c, with 49% of its kinetic energy on Au, 28% on F and 23% on Rb. Under 40 cm⁻¹ the fit can be off by tens of cm⁻¹, and can hide a weak instability. A mode can be low because its atoms are heavy, so these shares needn't show which atom is held most loosely.", "At 600 K its phonons are strongly damped. Heat then also shifts their frequencies, which is left out, and can change the value by a third or more.", "A separate calculation of its harmonic spectrum, by frozen waves, found no imaginary mode at its own wavevectors."]}, "run_times": {"this_property": ["Drawing of randomly displaced supercells: 1 s on 4 vCPUs (AMD EPYC).", "r²SCAN single point, 172 runs: from 8 s (24 atoms, 2×2×2 k-mesh) to 29 s (40 atoms, 9 k-points) on 4 vCPUs (AMD EPYC), summing to 48 min.", "r²SCAN single point, 2 runs (40 atoms, 12 k-points): 9 to 11 s each on 16 vCPUs (AMD EPYC).", "r²SCAN DFPT permittivity and Born charges with their ground state (8 atoms, 128 k-points, further k-points of its own for the field's response): 10 s on 16 vCPUs (AMD EPYC).", "phono3py and FourPhonon, phonon Boltzmann transport with three-phonon scattering and randomly sampled four-phonon processes, after a fit of force constants to given forces (8 atoms, 1,029 three-phonon q-points): 2.3 min on 16 vCPUs (AMD EPYC).", "Together these used 3.9 vCPU-hours."]}}